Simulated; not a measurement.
{"formula": "Mg3Rh2Ag", "space_group": "Cmmm", "property": "relaxed structure and formation energy", "method": {"name": "r²SCAN", "program": "dft", "known_error": "On alloys and other crystals with few anions or none in our tests, it missed measured formation enthalpies by 0.05 eV per atom and volumes by 1.5% on average. Its competing phases and elements may have used one too. Put on one zero, their energies agreed within 0.13 meV per atom in nine of ten, but about one magnetic run in fifty ended in another state."}, "notes": ["A learned potential took the relaxation's first steps, and DFT finished it. No distortion of lower symmetry was looked for, except any that an order of spins or orbitals brings, so the crystal may be unstable against one.", "The hull is built from a list of measured and predicted phases of these elements, in the same method. Most of those were relaxed by a learned potential and then loosely by DFT, which in a few left the potential's cell as it was.", "In our tests the cohesive energies of 22 transition metals missed by 0.4 eV per atom on average, and a compound carries its elements' errors in proportion.", "The states at the Fermi level are averaged over about 0.1 eV.", "A label such as Mg1 counts that element's sites, in the structure's order.", "The formation energy is relative to hcp Mg, fcc Rh and fcc Ag.", "Our list of phases has no other structure of this formula, so none was compared."], "structure": {"cell": {"a": 4.404, "b": 13.197, "c": 3.213}, "sites": [["Mg", "2a", 0, 0, 0], ["Mg", "4i", 0, 0.3233, 0], ["Rh", "4j", 0, 0.1604, 0.5], ["Ag", "2c", 0.5, 0, 0.5]], "relaxed_in": "r²SCAN", "before_relaxation": {"source": "a calculated one from the Alexandria database", "space_group": "Cmmm", "cell": {"a": 4.446, "b": 13.34, "c": 3.237}, "sites": [["Mg", "2a", 0, 0, 0], ["Mg", "4i", 0, 0.3236, 0], ["Rh", "4j", 0, 0.1608, 0.5], ["Ag", "2c", 0.5, 0, 0.5]]}}, "values": {"formation_energy_eV_per_atom": -0.437, "energy_above_hull_meV_per_atom": 0, "cohesive_energy_eV_per_atom": 3.58, "band_gap_eV": 0.0, "states_at_fermi_level_per_eV_per_atom": 0.19, "unenhanced_sommerfeld_coefficient_mJ_per_K2_per_mol_of_atoms": 0.45, "density_g_per_cm3": 6.87, "volume_Å3_per_atom": 15.56, "magnetic_order": "none", "dimensions_of_bonding": 3, "is_polar": false, "nearest_neighbours_Å": {"Mg–Rh": 2.66, "Mg–Ag": 2.73}, "neighbours": {"Mg1": "4 Rh at 2.66 Å, 4 Ag at 2.73 Å and 6 Mg at 3.21 Å", "Mg2": "6 Rh (2 at 2.68 and 4 at 2.73 Å), 2 Ag at 2.83 Å and 6 Mg (2 at 2.93 and 4 at 3.21 Å)", "Rh": "8 Mg (2 at 2.66, 2 at 2.68 and 4 at 2.73 Å) and 2 Ag at 3.05 Å", "Ag": "8 Mg (4 at 2.73 and 4 at 2.83 Å), 4 Rh at 3.05 Å and 2 Ag at 3.21 Å"}, "shortest_distances_of_other_pairs_Å": {"Rh–Rh": 3.21}, "lowest_mixture_of_other_formulas": [{"formula": "Mg4Rh3Ag", "space_group": "I4/mmm", "share_of_atoms": 0.667, "formation_energy_eV_per_atom": -0.449, "structure_is_by_analogy": true}, {"formula": "Mg2RhAg", "space_group": "P4/mmm", "share_of_atoms": 0.333, "formation_energy_eV_per_atom": -0.382, "structure_is_from": "OQMD"}], "energy_above_that_mixture_meV_per_atom": -10}, "notes_on_the_results": {"notes": ["The relaxed crystal is itself among the listed phases, one from Alexandria.", "No lower state came from starting with parallel spins."]}, "run_times": {"relaxation_and_ground_state": ["The learned potential PET-MAD, first guess at the structure, which DFT may not use (6 atoms): 13 s on 4 vCPUs (AMD EPYC).", "r²SCAN single point, 5 runs (6 atoms): from 12 s (96 k-points, spin-polarised) to 18 s (972 k-points) on 4 vCPUs (AMD EPYC), summing to 70 s.", "r²SCAN relaxation (6 atoms, 384 k-points, 5 steps): 17 s on 4 vCPUs (AMD EPYC).", "r²SCAN relaxation (6 atoms, 972 k-points, 4 steps): 11 s on 16 vCPUs (AMD EPYC).", "r²SCAN single point with band energies (6 atoms, 432 k-points, bands at 382 k-points): 11 s on 16 vCPUs (AMD EPYC).", "Together these used 13 vCPU-minutes."]}}